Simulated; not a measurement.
{"formula": "YRuIn", "space_group": "P-62m", "property": "orbital make-up of the electronic states", "method": {"name": "r²SCAN, with Löwdin's projections of the states", "program": "our DFT code", "known_error": "In our tests on 61 crystals, our DFT code and VASP agreed within 0.05 eV on a centre and 1 point on a share nine times in ten, but another choice of orbitals often changes a share by 10 to 60% of itself, and typically moves a centre by 0.1 eV, or by 0.3 for an early metal's d and 0.7 for a metal's p."}, "notes": ["Our DFT code projects the states on free atoms' orbitals, made orthogonal by Löwdin's method, and our own script averages over energy, so counts and shares are approximate.", "A shell's centre is the mean energy of the middle 80% of its filled states, over all its element's atoms, and its marks are the means around their 10% and 90% points. Its count includes its share of the bonds, so a formally empty shell has one too.", "Energies are from the Fermi level, and states are counted down to −12 eV, or −17 for Y 4d, In 5s and In 5p. A shell may have gaps between its marks, so its centre is a mean and needn't be a level. Weight in a distant band can pull a mark far out, and the centre too.", "Densities of states are of both spins, and are converged to about 5%, except beside narrow peaks and in dips. Those at the Fermi level are averaged over about 0.1 eV, so beside a steep edge they take in its tail.", "The rest of the states lies in shells that aren't named, such as most elements' outer s, or in no orbital, as between the atoms. Most metals' empty p shells aren't projected on, so their neighbours' counts and shares take in part of that weight.", "The d shell of Y is wide enough to take in part of the neighbours' states, so its weight in the filled states and at the Fermi level can be too high.", "These states are calculated without spin–orbit coupling, which would split In 5p."], "structure": {"cell": {"a": 7.403, "c": 4.001}, "sites": [["Y", "3f", 0.408, 0, 0], ["Ru", "1a", 0, 0, 0], ["Ru", "2d", "1/3", "2/3", 0.5], ["In", "3g", 0.7445, 0, 0.5]], "relaxed_in": "r²SCAN", "starting_structure": "a calculated one from the Alexandria database"}, "values": {"filled_shells": {"Y 4d": {"electrons_per_atom": 2.0, "centre_eV": -2.14, "lower_mark_eV": -5.2, "upper_mark_eV": -0.6}, "Ru 4d": {"electrons_per_atom": 7.6, "centre_eV": -1.58, "lower_mark_eV": -3.0, "upper_mark_eV": -0.6}, "In 5s": {"electrons_per_atom": 1.1, "centre_eV": -6.07, "lower_mark_eV": -7.7, "upper_mark_eV": -2.9}, "In 5p": {"electrons_per_atom": 2.0, "centre_eV": -2.69, "lower_mark_eV": -5.3, "upper_mark_eV": -0.8}}, "states_at_the_fermi_level_per_eV_per_atom": 0.84, "mean_states_per_eV_per_atom_in_ranges_from_the_fermi_level": {"−1.5 to 0 eV": 1.21, "−0.3 to 0 eV": 0.6, "0 to 0.3 eV": 0.77, "0 to 1.5 eV": 0.66}, "shares_at_the_fermi_level_percent": {"Ru 4d": 43, "Y 4d": 24, "In 5p": 22, "In 5s": 4, "the rest": 7}, "states_at_the_fermi_level_per_eV_per_atom_of_its_element": {"Y 4d": 0.59, "Ru 4d": 1.08, "In 5s": 0.097, "In 5p": 0.55}}, "ground_state": {"method": "r²SCAN", "program": "our DFT code", "energy_above_hull_meV_per_atom": 67, "magnetic_order": "none"}, "notes_on_the_results": {"notes": ["Within 1.5 eV of the Fermi level the density of states, per eV and atom and averaged over about 0.1 eV, is highest (2.38) at −1.20 eV. It stays above half of that from −2.08 to −0.98 eV, which reaches beyond those 1.5 eV. Within 1.5 eV of the Fermi level it is lowest (0.38) at the upper end of that range."]}, "run_times": {"this_property": ["Our DFT code, r²SCAN single point with density of states (9 atoms, 324 k-points, 1,600-point k-mesh for the density of states): 69 s on 4 vCPUs (AMD EPYC)."]}}